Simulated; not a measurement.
{"formula": "FeSnF6", "space_group": "P-1", "property": "Bader charges", "method": {"name": "r²SCAN+U (U = 2.5 eV on Fe), with Bader's analysis of the density", "program": "our DFT code", "known_error": "In our tests on over 100 crystals, our DFT code's and VASP's mean charges of an element differed by 0.01 e in the median, and by about 0.3 e at most, in perchlorates, where our DFT code's match a calculation with all the electrons."}, "notes": ["A Bader charge is not an oxidation state: in a salt it's usually smaller, and in an alloy it also counts how the atoms share the space.", "Our own script averages the atoms' charges, and gives any maximum of the density on a bond between two like atoms of a non-metal or metalloid to those atoms.", "The values leave out spin–orbit coupling.", "The remaining notes are on the crystal's structure and ground state.", "In our tests on five chlorides and bromides, the gap in r²SCAN with a U was up to 1.5 eV too narrow. We have tested no fluoride, whose gap may be several eV too narrow.", "r²SCAN+U can choose the wrong magnetic order, or give one to a crystal that really has none.", "With a U, an order of the d orbitals can distort a crystal far more than it really does."], "values": {"mean_charges_e": {"Fe": 1.66, "Sn": 2.86, "F": -0.75}, "mean_basin_volumes_Å3": {"Fe": 9.6, "Sn": 9.2, "F": 15.2}}, "structure": {"cell": {"a": 5.111, "b": 5.171, "c": 5.579, "alpha": 63.43, "beta": 63.11, "gamma": 60.93}, "sites": [["Fe", "1a", 0, 0, 0], ["Sn", "1h", 0.5, 0.5, 0.5], ["F", "2i", 0.1247, 0.3868, 0.7454], ["F", "2i", 0.2512, 0.8671, 0.2604], ["F", "2i", 0.3928, 0.7468, 0.7381]], "relaxed_in": "r²SCAN+U (U = 2.5 eV on Fe)", "starting_structure": "a calculated one from the Materials Project"}, "ground_state": {"method": "r²SCAN+U", "program": "our DFT code", "energy_above_hull_meV_per_atom": 0, "magnetic_order": "antiferromagnetic"}, "notes_on_the_results": {"notes": ["The remaining notes are on the crystal's structure and ground state.", "The crystal's relaxation began in space group R-3 with 8 atoms in the primitive cell, and didn't keep that symmetry."]}, "run_times": {"this_property": ["Our DFT code, r²SCAN+U single point with Bader charges (32 atoms, 96 k-points, spin-polarised): 58 s on 16 vCPUs (AMD EPYC)."]}}